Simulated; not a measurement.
{"formula": "NiAl2GeO6", "space_group": "R3", "property": "lattice thermal conductivity", "of": {"temperature_K": 600}, "method": {"name": "the phonons' Boltzmann equation with three-phonon, four-phonon and isotope scattering but none by spins, and wave-like tunnelling between branches, on forces from r²SCAN+U", "program": "The DFT code, phono3py 4.13 and FourPhonon 1.3, with our own scripts for the force constants", "known_error": "In our test of r²SCAN near 300 K on 44 crystals that are bonded in three dimensions, it lay typically 13% above single crystals' measured values and 50% above polycrystals', and one in ten was off by a factor of 2. None of those was a metal or a magnet, or held hydrogen."}, "notes": ["The crystal is taken as perfectly ordered, and any mixing of its elements on one kind of site, as in a solid solution, would usually lower the conductivity, and greatly if their masses differ widely.", "The conductivity is a mean over directions, for the perfect lattice as it is at 0 K, whether or not that survives to this temperature.", "The force constants were fitted to the forces in 70 randomly displaced supercells, with Born charges found by perturbation theory with PBEsol+U, on the crystal as relaxed in that, with a U of 6.2 eV on Ni.", "The forces are those of the antiferromagnetic state that was calculated, at 0 K. Heat that the spins carry is left out, and so is their scattering of phonons. That scattering would lower the lattice's part, above all where the spins are disordered. In our test at 300 K, MnF₂, MnO and MnTe, and NiO and Fe₂O₃ with a U, came out at 0.7 to 1.4 times their measured conductivities, but Cr₂O₃ at 3.4 times.", "The strongest bonds set the cubic forces' share, which says little of a loosely held atom.", "The carriers' medians are weighted by the heat that each mode carries, and that of the free path needn't be the product of the other two. These medians follow whichever modes still carry the heat, so more scattering can raise them.", "Branches are counted from the lowest at each wavevector.", "The phonons' mesh has 1,089 wavevectors, and a listed mode's share of the heat is that of all its equivalent wavevectors together. The modes nearest Γ also stand for the longer waves that the mesh misses, so their shares, and those of the lowest frequencies, depend on the mesh.", "Tunnelling between branches is in the conductivity, and is left out of the shares of the heat and of the medians.", "An element's sites are numbered in the order in which the structure lists them.", "The heat capacity and the diffusivity too are the vibrations' alone.", "Wavevectors q are in the reciprocal axes of the conventional cell.", "The remaining notes are on the crystal's structure and ground state.", "In our tests on oxides of divalent Mn or Ni, the gap in r²SCAN with a U was mostly too narrow, by up to 1.8 eV.", "r²SCAN+U can choose the wrong magnetic order, or give one to a crystal that really has none."], "caution": "The crystal's structure or ground state is in some doubt; see the notes after the results.", "values": {"conductivity_W_per_m_K": 8.8, "conductivity_by_axis_W_per_m_K": {"a": 8.5, "b": 8.5, "c": 9.2}, "isotopically_pure_conductivity_W_per_m_K": 8.8, "conductivity_in_100_nm_grains_W_per_m_K": 6.1, "frequency_below_which_heat_is_carried_in_100_nm_grains_cm-1": {"50%": 128, "90%": 317}, "percent_of_heat_by_the_lowest_three_branches_in_100_nm_grains": 84, "lattice_thermal_diffusivity_mm2_per_s": 2.1, "isochoric_heat_capacity_MJ_per_m3_K": 4.12, "heat_carriers": {"median_free_path_nm": 30, "median_speed_km_per_s": 4.9, "median_lifetime_ps": 5.6, "percent_of_heat_capacity_that_carries_half_the_heat": 0.54}, "frequency_below_which_heat_is_carried_cm-1": {"50%": 101, "90%": 210}, "percent_of_heat_by_frequency_cm-1": {"0 to 50": 7, "50 to 100": 42, "100 to 150": 24, "150 to 200": 15, "200 to 250": 4, "250 to 300": 1, "300 to 350": 1, "350 to 400": 1, "over 400": 4}, "percent_of_heat_by_branch": {"1": 21, "2": 36, "3": 32, "4": 2, "5": 1, "6": 1, "7 to 30": 8}, "modes_that_carry_the_most_heat": [{"branch": 3, "at": "q = (1/11, 0, 0)", "equivalent_wavevectors": 6, "frequency_cm-1": 66, "speed_km_per_s": 9.0, "lifetime_ps": 19, "percent_of_heat": 7.8}, {"branch": 3, "at": "q = (0, 0, 1/3)", "equivalent_wavevectors": 2, "frequency_cm-1": 75, "speed_km_per_s": 8.7, "lifetime_ps": 28, "percent_of_heat": 5.0}, {"branch": 2, "at": "q = (1/11, 0, 1/3)", "equivalent_wavevectors": 6, "frequency_cm-1": 59, "speed_km_per_s": 5.3, "lifetime_ps": 32, "percent_of_heat": 4.5}, {"branch": 2, "at": "q = (1/11, 0, 0)", "equivalent_wavevectors": 6, "frequency_cm-1": 39, "speed_km_per_s": 5.4, "lifetime_ps": 25, "percent_of_heat": 3.7}, {"branch": 2, "at": "q = (0, 1/11, 1/3)", "equivalent_wavevectors": 6, "frequency_cm-1": 59, "speed_km_per_s": 5.2, "lifetime_ps": 21, "percent_of_heat": 2.9}, {"branch": 3, "at": "q = (1/11, 0, 1/3)", "equivalent_wavevectors": 6, "frequency_cm-1": 97, "speed_km_per_s": 8.4, "lifetime_ps": 6.4, "percent_of_heat": 2.3}, {"branch": 1, "at": "q = (1/11, 0, 0)", "equivalent_wavevectors": 6, "frequency_cm-1": 34, "speed_km_per_s": 4.7, "lifetime_ps": 20, "percent_of_heat": 2.3}, {"branch": 1, "at": "q = (0, 1/11, 1/3)", "equivalent_wavevectors": 6, "frequency_cm-1": 57, "speed_km_per_s": 5.3, "lifetime_ps": 14, "percent_of_heat": 2.0}], "heat_capacity_weighted_anharmonic_linewidth_percent_of_frequency": 2.5, "cubic_forces_at_classical_thermal_displacements_percent_of_harmonic": 16, "four_phonon_percent_of_heat_carrying_phonons_scattering": 5, "tunnelling_percent_of_conductivity": 8}, "structure": {"cell": {"a": 4.86, "c": 13.235}, "sites": [["Ni", "3a", 0, 0, 0], ["Al", "3a", 0, 0, 0.2059], ["Al", "3a", 0, 0, 0.7067], ["Ge", "3a", 0, 0, 0.5058], ["O", "9b", 0.0178, 0.3467, 0.7765], ["O", "9b", 0.0537, 0.6948, 0.2709]], "relaxed_in": "r²SCAN+U (U = 2.4 eV on Ni)", "starting_structure": "a calculated one from the Alexandria database"}, "ground_state": {"method": "r²SCAN+U", "program": "dft", "energy_above_hull_meV_per_atom": 38, "magnetic_order": "antiferromagnetic", "kind_of_order_is_decided_in_this_method": false}, "notes_on_the_results": {"notes": ["The conductivity would be 5% higher without four-phonon scattering, and unchanged in the relaxation-time approximation.", "Our own correction for the longest sound waves, which phono3py's mesh samples poorly, gives 14% of the conductivity.", "The grains' walls are taken to scatter every phonon. The conductivity in grains includes 0.70 W/(m K) of tunnelling, which was calculated again with the walls' scattering added to the modes' widths.", "Tunnelling isn't calculated again for the mean values without four-phonon scattering and with one isotope of each element, but is held at 0.70 W/(m K).", "By the fitted force constants, the lowest optical mode at Γ is 217 cm⁻¹, moving the atoms mostly along c, with 55% of its kinetic energy on Ni, 26% on Ge and 16% on Al; and the lowest mode of the waves that double the cell, at q = (0, 0, 3/2), is 160 cm⁻¹, moving the atoms mostly perpendicular to c, with 54% of its kinetic energy on Ge, 27% on O (16% on O1 and 11% on O2) and 17% on Al (13% on Al1). A mode can be low because its atoms are heavy, so these shares needn't show which atom is held most loosely.", "A separate calculation of its harmonic spectrum, by frozen waves, found no imaginary mode at its own wavevectors.", "The remaining notes are on the crystal's structure and ground state.", "The magnetic order is undecided, since the lowest states are too close to rank with confidence.", "The gap depends on the order: in r²SCAN+U and on the same k-points, another state, with a net moment of 2.0 μB per formula unit, has a gap that is 0.21 eV narrower."]}, "run_times": {"this_property": ["Drawing of randomly displaced supercells: 3 s on 4 vCPUs (Intel Xeon).", "r²SCAN+U single point, 74 runs (spin-polarised): from 6 s (60 atoms, 6 k-points) to 34 s (100 atoms, 2×2×2 k-mesh) on 16 vCPUs, summing to 26 min.", "PBEsol+U single point (20 atoms, 50 k-points, spin-polarised): 11 s on 4 vCPUs (AMD EPYC).", "PBEsol+U single point (20 atoms, 256 k-points, spin-polarised): 11 s on 16 vCPUs (AMD EPYC).", "PBEsol+U relaxation (20 atoms, 50 k-points, spin-polarised, 6 steps): 12 s on 16 vCPUs (AMD EPYC).", "PBEsol+U single point with band energies, 3 runs (20 atoms, 256 k-points, spin-polarised): from 11 s (bands at 6 k-points) to 21 s (bands at 79 k-points) on 16 vCPUs (AMD EPYC), summing to 45 s.", "PBEsol+U DFPT permittivity and Born charges with their ground state (20 atoms, 50 k-points, further k-points of its own for the field's response, spin-polarised): 21 s on 16 vCPUs (AMD EPYC).", "phono3py and FourPhonon, phonon Boltzmann transport with three-phonon scattering and randomly sampled four-phonon processes, after a fit of force constants to given forces (10 atoms, 1,089 three-phonon q-points): 3.1 min on 16 vCPUs (AMD EPYC).", "Together these used 8.1 vCPU-hours."]}}